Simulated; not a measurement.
{"formula": "Y4MgAl12", "space_group": "Im-3m", "property": "Bader charges", "method": {"name": "r²SCAN, with Bader's analysis of the density", "program": "our DFT code", "known_error": "In our tests on over 100 crystals, our DFT code's and VASP's mean charges of an element differed by 0.01 e in the median, and by about 0.3 e at most, in perchlorates, where our DFT code's match a calculation with all the electrons."}, "notes": ["Sites are numbered by element in the order of the structure's list, and are given only where an element's atoms differ by 0.05 e or more.", "A Bader charge is not an oxidation state: in a salt it's usually smaller, and in an alloy it also counts how the atoms share the space.", "Our own script averages the atoms' charges, and gives any maximum of the density on a bond between two like atoms of a non-metal or metalloid to those atoms.", "Electrons between the atoms, as in an electride, count as an atom's unless the density has a maximum there."], "structure": {"cell": {"a": 8.783}, "sites": [["Y", "8c", 0.25, 0.25, 0.25], ["Mg", "2a", 0, 0, 0], ["Al", "12d", 0.25, 0, 0.5], ["Al", "12e", 0.3184, 0, 0]], "relaxed_in": "r²SCAN", "starting_structure": "a calculated one from the Alexandria database"}, "values": {"mean_charges_e": {"Y": 1.44, "Mg": 1.46, "Al": -0.6}, "charges_of_unlike_sites_e": {"Al1": -0.3, "Al2": -0.9}, "mean_basin_volumes_Å3": {"Y": 16.7, "Mg": 7.0, "Al": 22.1}}, "ground_state": {"method": "r²SCAN", "program": "our DFT code", "energy_above_hull_meV_per_atom": 60, "magnetic_order": "none"}, "run_times": {"this_property": ["Our DFT code, r²SCAN single point with Bader charges (17 atoms, 7×7×7 k-mesh): 29 s on 4 vCPUs (Intel Xeon)."]}}